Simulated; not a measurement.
{"material": "amorphous Al₆₈Ti₂₂Si₁₀ oxide", "family": "silicate glasses and oxynitrides", "design": {"base": "Al", "second": "Ti", "second_percent": 22, "third": "Si", "third_percent": 10, "fourth": null, "fourth_percent": 0, "nitrogen": 0}, "nominal_atomic_percent": {"Al": 25.56, "O": 62.41, "Si": 3.76, "Ti": 8.27}, "method": "The learned potential PET-MAD-S 1.6 cooled 6 melts of about 102 atoms (starting temperature 3000 to 3500 K) at 66 to 76 K/ps, with its pressure corrected to DFT's, to 45% of their starting temperature, and then to 300 K in a few ps. r²SCAN+rVV10 then relaxed each glass's atoms and volume at 0 K. Springs kept the hot anions from pairing. So fast a quench leaves more disorder than a real glass has, and the composition may really crystallise or unmix. VASP then calculated the cells in r²SCAN+rVV10 at one k-point, without spin. A cell counts as relaxed if no force is over 0.15 eV/Å. A learned potential proposes how the ions follow a strain or a field, and directions in which it slides are pinned. That can leave one cell's modulus a fifth too high. The moduli are Voigt's averages, an upper bound. Neighbours are counted within 1.32 times the cation's usual distance to its three nearest anions, and their means are over the cations. The mean bond length averages each kind of bond's median. The formation energy is from the elements' crystals and molecules, whose runs had their own cutoff and k-meshes, with no correction. The electrons' responses are plain r²SCAN's. The spectrum is of independent electrons on a finer mesh, with the empty bands raised by HSE06's shift. Tauc's line is fitted where α is 30,000 to 200,000 per cm, and no gap is given where it ends well below the cells' lowest transitions. The index is at 633 nm, from ε∞ in a finite field, with that spectrum's dispersion.", "check_against_measurements": {"summary": "Against measurements on dense films and bulk glasses of oxides and oxynitrides, this method's mean error, and its root-mean-square error in a change, were: density 1% low and 5% (45 cases); Young's modulus 18% low and 21% (29 cases); index 1% high and 3% (34 cases); dielectric constant κ 3% low and 37% (76 cases); Tauc gap 13% low and 23% (31 cases, and 1 with no value). Over amorphous materials of all sorts, they were 1% high and 2% for 50 bond lengths, and 1% high and 13% for 53 coordination numbers. No formation energy or thermal conductivity was compared.", "properties": {"density": {"bar": "met", "least_change_taken_as_resolved": "12%"}, "Young's modulus": {"bar": "missed, with an error in a change of 21% (23% among films), against a bar of 11% and 64% for predicting no change", "least_change_taken_as_resolved": "26%"}, "refractive index": {"bar": "missed, with an error in a change of 4.1% among films, against a bar of 3.5% and 19% for predicting no change", "least_change_taken_as_resolved": "7%"}, "dielectric constant κ": {"bar": "missed, with an error in a change of 37% (45% among films), against a bar of 15% and 90% for predicting no change", "least_change_taken_as_resolved": "57%"}, "Tauc gap": {"bar": "missed, with an error in a change of 23%, against a bar of 9% and 39% for predicting no change", "least_change_taken_as_resolved": "26%"}, "mean bond length": {"bar": "missed, with an error in a change of 2.7% among films, against a bar of 2% and 22% for predicting no change", "least_change_taken_as_resolved": "4%"}, "mean coordination number": {"bar": "missed, with an error in a change of 13% (15% among films), against a bar of 10% and 69% for predicting no change", "least_change_taken_as_resolved": "17%"}}}, "density_g_per_cm3": {"mean": 3.314, "standard_error": 0.06, "cells": 6}, "youngs_modulus_gpa": {"mean": 139.181, "standard_error": 5.489, "cells": 6}, "refractive_index": {"mean": 1.835, "standard_error": 0.023, "cells": 4}, "static_dielectric_constant": {"mean": 11.928, "standard_error": 1.011, "cells": 4}, "tauc_gap_ev": {"mean": 4.245, "standard_error": 0.074, "cells": 4}, "mean_coordination": {"mean": 4.777, "standard_error": 0.059, "cells": 6}, "mean_bond_length_angstrom": {"mean": 1.832, "standard_error": 0.004, "cells": 6}, "formation_energy_ev_per_atom": {"mean": -3.197, "standard_error": 0.003, "cells": 6}, "reuss_lower_bound_on_youngs_modulus_gpa": 128.612, "neighbours": {"Al": {"O": {"number": 4.667, "median_distance_angstrom": 1.816}}, "O": {"Al": {"number": 1.916, "median_distance_angstrom": 1.816}, "Si": {"number": 0.245, "median_distance_angstrom": 1.633}, "Ti": {"number": 0.718, "median_distance_angstrom": 1.943}}, "Si": {"O": {"number": 4.043, "median_distance_angstrom": 1.633}}, "Ti": {"O": {"number": 5.46, "median_distance_angstrom": 1.943}}}, "spectrum": {"note": "Near and below the gap it includes the defect states that so fast a quench leaves.", "photon_energy_ev": [3.2, 3.7, 4.2, 4.7, 5.2, 5.7, 6.2, 6.7, 7.2], "epsilon_2": [0.0, 0.001, 0.028, 0.19, 0.73, 1.391, 1.84, 1.991, 2.061]}, "notes_on_the_results": {"remarks": ["HSE06's highest filled and lowest empty levels at Γ, which may be a defect's, lie 4.36, 4.00, 4.33, 3.76 eV apart in the cells. It puts the six levels on each side of the gap 1.30 eV further apart, on average, than r²SCAN does.", "Tauc's line is fitted to the cells' mean r²SCAN spectrum of independent electrons, raised by that much, where α is 30,000 to 200,000 cm⁻¹. α first reaches 10,000 cm⁻¹ at 4.55 eV and 100,000 cm⁻¹ at 5.30 eV.", "The cells' own indices are 1.854, 1.764, 1.858, 1.864, and those cells' mean density is 3.303 g/cm³."]}, "run_times": ["melt and quench on the learned potential PET-MAD-S 1.6 (with VASP's single points, to correct its pressure), 6 runs (101 to 104 atoms): 3,014 to 10,109 s each on 4 vCPUs (AMD EPYC, Intel Xeon).", "r²SCAN+rVV10 relaxation in VASP, 6 runs (101 to 104 atoms): 365 to 1,616 s each on 16 vCPUs (AMD EPYC).", "r²SCAN response to a field in VASP, 4 runs (101 atoms): 551 to 1,311 s each on 16 vCPUs (AMD EPYC, Intel Xeon).", "r²SCAN+rVV10 force constants in VASP, 4 runs (101 atoms): 453 to 681 s each on 16 vCPUs (AMD EPYC).", "r²SCAN+rVV10 elastic constants in VASP, 6 runs (101 to 104 atoms): 713 to 1,171 s each on 16 vCPUs (AMD EPYC, Intel Xeon).", "HSE06 levels in VASP, 4 runs (101 atoms): 119 to 214 s each on 16 vCPUs (AMD EPYC, Intel Xeon).", "r²SCAN optical spectrum in VASP, 4 runs (101 atoms): 401 to 751 s each on 16 vCPUs (AMD EPYC, Intel Xeon)."]}